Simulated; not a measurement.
{"formula": "Cu2O(AsO4)", "space_group": "Pnnm", "property": "plasma frequency and Fermi velocity", "method": {"name": "r²SCAN", "program": "The DFT code and BoltzTraP2 26.3.1", "known_error": "In our tests on 28 metals, its plasma frequencies missed the measured ones by 13% in the median and were mostly too high, most of all in the magnets Fe and FeSn, at 1.7 and 2.6 times the measured."}, "notes": ["BoltzTraP2 interpolated the bands from 385 irreducible k-points. The sums over the Fermi surface are at 300 K, without spin–orbit coupling. The plasma frequency is Drude's, unscreened. All electrons are taken to have one mean free path λ, which isn't calculated. Correlations that make electrons heavier are left out.", "These are the figures of the magnetic order that is given, and can change much with that order.", "The remaining notes are on the crystal's structure and ground state.", "Without a U, r²SCAN can turn an insulating oxide or halide with moments into a metal.", "r²SCAN can give a metal moments that are too large, or that the real one lacks, and can choose the wrong order."], "caution": "The crystal's structure or ground state is in some doubt; see the notes after the results.", "values": {"plasma_frequency_eV": 0.98, "rms_fermi_velocity_1e5_m_per_s": 1.17, "resistivity_times_mean_free_path_1e-16_ohm_m2": 63.6, "lowest_plasma_frequency_eV": 0.74, "highest_plasma_frequency_eV": 1.23, "resistivity_times_mean_free_path_along_best_axis_1e-16_ohm_m2": 40.4, "resistivity_times_mean_free_path_along_worst_axis_1e-16_ohm_m2": 118}, "structure": {"cell": {"a": 8.163, "b": 8.74, "c": 5.723}, "sites": [["Cu", "4e", 0, 0, 0.2465], ["Cu", "4g", 0.3507, 0.1106, 0], ["As", "4g", 0.2653, 0.7493, 0], ["O", "4g", 0.1277, 0.068, 0], ["O", "4g", 0.3652, 0.575, 0], ["O", "4g", 0.4086, 0.891, 0], ["O", "8h", 0.152, 0.7629, 0.2438]], "relaxed_in": "r²SCAN", "starting_structure": "a calculated one from the Materials Project"}, "ground_state": {"method": "r²SCAN", "program": "dft", "energy_above_hull_meV_per_atom": 43, "magnetic_order": "antiferromagnetic"}, "notes_on_the_results": {"notes": ["The plasma frequency is 1.23 eV along c, 0.89 along b and 0.74 along a, with a root mean square of 0.98. On their own k-mesh, these sums have 0.34 states per eV and atom at the Fermi level.", "The resistivity times λ is 40.4 × 10⁻¹⁶ Ω m² along c, 71.6 along b and 118 along a, with a harmonic mean of 63.6.", "The remaining notes are on the crystal's structure and ground state.", "Another structure of this formula, one from the Materials Project in space group P2_1/c, lies 5 meV per atom below the crystal."]}, "run_times": {"this_property": ["r²SCAN single point with band energies, 8 runs (32 atoms, 240 k-points, spin-polarised): from 51 s (bands at 63 k-points) to 5.2 min (bands at 160 k-points) on 16 vCPUs, summing to 20 min.", "BoltzTraP2, band interpolation and Boltzmann transport, 3 runs (32 atoms): from 3 s (16 bands, 63 irreducible k-points) to 5 s (18 bands, 385 irreducible k-points) on 4 vCPUs (AMD EPYC), summing to 11 s.", "Together these used 5.3 vCPU-hours."]}}